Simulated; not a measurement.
{"series": "Competing phases: rutile TiO₂ with n times 1 Ba for Ti and 1 O vacancy, in the lowest arrangement found, stress-free", "what_changes": "the share", "about": "These values are gathered from the members' own records, and the series may have further members that aren't given here. A pair of members is compared in the methods that have both. The methods disagree on it if two put it in opposite orders, each by more than any stated margin, and it's otherwise too close to tell if one is within that margin. Signs are counted likewise. A percentage is null where the mean size is within the margin. Agreement between methods doesn't show that they're right.", "quantities": [{"quantity": "the anatase phase's energy over the rutile one's, in meV per formula unit", "methods_and_checks": [{"for": ["n = 0"], "about": "DFT in VASP at 0 K, in small ordered cells, from structures that the learned potential PET-MAD proposed. Each functional has its own relaxations, but for HSE06, which is on the r²SCAN+rVV10 structures. Of the checks against measurements that bear on such cells, r²SCAN+rVV10 passed none and missed 1, as the members' records say. Every method here puts undoped anatase, brookite and α-PbO₂-type TiO₂ below rutile, though all three are measured to lie above it."}, {"for": ["n = 1 in 16 formula units, Ti₁₅BaO₃₁", "n = 1 in 12 formula units, Ti₁₁BaO₂₃", "n = 1 in 8 formula units, Ti₇BaO₁₅", "n = 2 in 8 formula units, Ti₆Ba₂O₁₄"], "about": "DFT in VASP at 0 K, in small ordered cells, from structures that the learned potential PET-MAD proposed. Each functional has its own relaxations, but for HSE06, which is on the r²SCAN+rVV10 structures. Of the checks against measurements that bear on such cells, r²SCAN+rVV10 passed none and missed 1, as the members' records say. A doped cell is one arrangement in one shape of cell, either of which can decide the sign of a change. Every method here puts undoped anatase, brookite and α-PbO₂-type TiO₂ below rutile, though all three are measured to lie above it."}], "members": [{"member": "n = 0", "r²SCAN+rVV10": -4.3, "PBEsol": -62.8, "LDA": -34.6, "HSE06": -91.3}, {"member": "n = 1 in 16 formula units, Ti₁₅BaO₃₁", "note": "The rutile cell is partly rebuilt, since its framework has 12 bonds that the ideal phase lacks. The anatase cell is partly rebuilt, since its framework has 6 bonds that the ideal phase lacks.", "r²SCAN+rVV10": -1.8, "PBEsol": -50.5, "LDA": -28.3, "HSE06": -82.8}, {"member": "n = 1 in 12 formula units, Ti₁₁BaO₂₃", "note": "From some starts the learned potential relaxed the rutile cell into another structure, which it put about 94 meV per formula unit lower, so that cell is probably only metastable. The rutile cell is partly rebuilt, since its framework has 6 bonds that the ideal phase lacks. The anatase cell is partly rebuilt, since its framework has 6 bonds that the ideal phase lacks.", "r²SCAN+rVV10": -125.7, "PBEsol": -162.3, "LDA": -141.9, "HSE06": -199.7}, {"member": "n = 1 in 8 formula units, Ti₇BaO₁₅", "note": "From some starts the learned potential relaxed the rutile cell into another structure, which it put about 136 meV per formula unit lower, so that cell is probably only metastable. The rutile cell is partly rebuilt, since its framework has 3 bonds that the ideal phase lacks. From some starts the learned potential relaxed the anatase cell into another structure, which it put about 12 meV per formula unit lower, so that cell is probably only metastable. The anatase cell is partly rebuilt, since its framework has 4 bonds that the ideal phase lacks.", "r²SCAN+rVV10": -97.4, "PBEsol": -90.7, "LDA": -95.5, "HSE06": -108.9}, {"member": "n = 2 in 8 formula units, Ti₆Ba₂O₁₄", "note": "As the cell repeats, its added Ba atoms form endless sheets of sites under 4.7 Å apart. The rutile cell ends in another form in r²SCAN+rVV10 than in PBEsol, so their values are for different structures, in which some distances differ by about 0.9 Å or more, even at one volume. From some starts the learned potential relaxed the rutile cell into another structure, which it put about 433 meV per formula unit lower, so that cell is probably only metastable. The rutile cell is partly rebuilt, since in r²SCAN+rVV10 its framework has 6 bonds that the ideal phase lacks. The rutile cell is partly rebuilt, since in PBEsol its framework has 4 bonds that the ideal phase lacks. The rutile cell is at the edge of what counts as that phase, since in r²SCAN+rVV10 its bonds or its shape have changed by more than the search itself allowed. From some starts the learned potential relaxed the anatase cell into another structure, which it put about 201 meV per formula unit lower, so that cell is probably only metastable. The anatase cell is at the edge of what counts as that phase, since in PBEsol and the LDA its bonds or its shape have changed by more than the search itself allowed.", "PBEsol": -153.2}], "agreement": {"margin": 1.5, "all methods": {"on_each_member's_sign": {"agree": 4, "disagree": 0}, "on_each_pair's_order": {"agree": 6, "disagree": 0}}, "r²SCAN+rVV10 against PBEsol": {"on_each_member's_sign": {"agree": 4, "disagree": 0}, "on_each_pair's_order": {"agree": 6, "disagree": 0}, "mean_difference": 34.3, "mean_absolute_difference_as_percent_of_the_mean_size": 41.1, "mean_absolute_difference_in_changes_between_members_as_percent_of_their_mean_size": 57.2}, "LDA against PBEsol": {"on_each_member's_sign": {"agree": 4, "disagree": 0}, "on_each_pair's_order": {"agree": 6, "disagree": 0}, "mean_difference": 16.5, "mean_absolute_difference_as_percent_of_the_mean_size": 20.6, "mean_absolute_difference_in_changes_between_members_as_percent_of_their_mean_size": 27.7}, "HSE06 against PBEsol": {"on_each_member's_sign": {"agree": 4, "disagree": 0}, "on_each_pair's_order": {"agree": 6, "disagree": 0}, "mean_difference": -29.1, "mean_absolute_difference_as_percent_of_the_mean_size": 31.8, "mean_absolute_difference_in_changes_between_members_as_percent_of_their_mean_size": 16.9}}}, {"quantity": "the brookite phase's energy over the rutile one's, in meV per formula unit", "methods_and_checks": [{"for": ["n = 0"], "about": "DFT in VASP at 0 K, in small ordered cells, from structures that the learned potential PET-MAD proposed. Each functional has its own relaxations, but for HSE06, which is on the r²SCAN+rVV10 structures. Of the checks against measurements that bear on such cells, r²SCAN+rVV10 passed none and missed 1, as the members' records say. Every method here puts undoped anatase, brookite and α-PbO₂-type TiO₂ below rutile, though all three are measured to lie above it."}, {"for": ["n = 1 in 16 formula units, Ti₁₅BaO₃₁", "n = 1 in 8 formula units, Ti₇BaO₁₅", "n = 2 in 8 formula units, Ti₆Ba₂O₁₄"], "about": "DFT in VASP at 0 K, in small ordered cells, from structures that the learned potential PET-MAD proposed. Each functional has its own relaxations, but for HSE06, which is on the r²SCAN+rVV10 structures. Of the checks against measurements that bear on such cells, r²SCAN+rVV10 passed none and missed 1, as the members' records say. A doped cell is one arrangement in one shape of cell, either of which can decide the sign of a change. Every method here puts undoped anatase, brookite and α-PbO₂-type TiO₂ below rutile, though all three are measured to lie above it."}], "members": [{"member": "n = 0", "r²SCAN+rVV10": -15.7, "PBEsol": -41.3, "LDA": -31.4, "HSE06": -40.8}, {"member": "n = 1 in 16 formula units, Ti₁₅BaO₃₁", "note": "The rutile cell is partly rebuilt, since its framework has 12 bonds that the ideal phase lacks. The brookite cell is partly rebuilt, since its framework has 7 bonds that the ideal phase lacks.", "r²SCAN+rVV10": -40.7, "PBEsol": -56.7, "LDA": -54.5, "HSE06": -64.9}, {"member": "n = 1 in 8 formula units, Ti₇BaO₁₅", "note": "From some starts the learned potential relaxed the rutile cell into another structure, which it put about 136 meV per formula unit lower, so that cell is probably only metastable. The rutile cell is partly rebuilt, since its framework has 3 bonds that the ideal phase lacks. From some starts the learned potential relaxed the brookite cell into another structure, which it put about 127 meV per formula unit lower, so that cell is probably only metastable. The brookite cell is partly rebuilt, since its framework has 4 bonds that the ideal phase lacks.", "r²SCAN+rVV10": -46.6, "PBEsol": -27.9, "LDA": -45.7, "HSE06": -11.5}, {"member": "n = 2 in 8 formula units, Ti₆Ba₂O₁₄", "note": "As the cell repeats, its added Ba atoms form endless sheets of sites under 4.7 Å apart. The rutile cell ends in another form in r²SCAN+rVV10 than in PBEsol, so their values are for different structures, in which some distances differ by about 0.9 Å or more, even at one volume. From some starts the learned potential relaxed the rutile cell into another structure, which it put about 433 meV per formula unit lower, so that cell is probably only metastable. The rutile cell is partly rebuilt, since in r²SCAN+rVV10 its framework has 6 bonds that the ideal phase lacks. The rutile cell is partly rebuilt, since in PBEsol its framework has 4 bonds that the ideal phase lacks. The rutile cell is at the edge of what counts as that phase, since in r²SCAN+rVV10 its bonds or its shape have changed by more than the search itself allowed. From some starts the learned potential relaxed the brookite cell into another structure, which it put about 215 meV per formula unit lower, so that cell is probably only metastable. The brookite cell is partly rebuilt, since its framework has 4 bonds that the ideal phase lacks.", "PBEsol": -139.7}], "agreement": {"margin": 1.5, "all methods": {"on_each_member's_sign": {"agree": 3, "disagree": 0}, "on_each_pair's_order": {"agree": 1, "disagree": 2}}, "r²SCAN+rVV10 against PBEsol": {"on_each_member's_sign": {"agree": 3, "disagree": 0}, "on_each_pair's_order": {"agree": 1, "disagree": 2}, "mean_difference": 7.63, "mean_absolute_difference_as_percent_of_the_mean_size": 47.9, "mean_absolute_difference_in_changes_between_members_as_percent_of_their_mean_size": 153.8}, "LDA against PBEsol": {"on_each_member's_sign": {"agree": 3, "disagree": 0}, "on_each_pair's_order": {"agree": 2, "disagree": 1}, "mean_difference": -1.9, "mean_absolute_difference_as_percent_of_the_mean_size": 23.7, "mean_absolute_difference_in_changes_between_members_as_percent_of_their_mean_size": 96.2}, "HSE06 against PBEsol": {"on_each_member's_sign": {"agree": 3, "disagree": 0}, "on_each_pair's_order": {"agree": 3, "disagree": 0}, "mean_difference": 2.9, "mean_absolute_difference_as_percent_of_the_mean_size": 19.9, "mean_absolute_difference_in_changes_between_members_as_percent_of_their_mean_size": 85.4}}}, {"quantity": "the α-PbO₂-type phase's energy over the rutile one's, in meV per formula unit", "methods_and_checks": [{"for": ["n = 0"], "about": "DFT in VASP at 0 K, in small ordered cells, from structures that the learned potential PET-MAD proposed. Each functional has its own relaxations, but for HSE06, which is on the r²SCAN+rVV10 structures. Of the checks against measurements that bear on such cells, r²SCAN+rVV10 passed none and missed 1, as the members' records say. Every method here puts undoped anatase, brookite and α-PbO₂-type TiO₂ below rutile, though all three are measured to lie above it."}, {"for": ["n = 1 in 16 formula units, Ti₁₅BaO₃₁", "n = 1 in 12 formula units, Ti₁₁BaO₂₃", "n = 1 in 8 formula units, Ti₇BaO₁₅", "n = 2 in 8 formula units, Ti₆Ba₂O₁₄"], "about": "DFT in VASP at 0 K, in small ordered cells, from structures that the learned potential PET-MAD proposed. Each functional has its own relaxations, but for HSE06, which is on the r²SCAN+rVV10 structures. Of the checks against measurements that bear on such cells, r²SCAN+rVV10 passed none and missed 1, as the members' records say. A doped cell is one arrangement in one shape of cell, either of which can decide the sign of a change. Every method here puts undoped anatase, brookite and α-PbO₂-type TiO₂ below rutile, though all three are measured to lie above it."}], "members": [{"member": "n = 0", "r²SCAN+rVV10": -26.6, "PBEsol": -22.4, "LDA": -28.5, "HSE06": -6.2}, {"member": "n = 1 in 16 formula units, Ti₁₅BaO₃₁", "note": "The rutile cell is partly rebuilt, since its framework has 12 bonds that the ideal phase lacks. The α-PbO₂-type cell is partly rebuilt, since its framework has 9 bonds that the ideal phase lacks.", "r²SCAN+rVV10": -48.6, "PBEsol": -37.5, "LDA": -47.3, "HSE06": -35.1}, {"member": "n = 1 in 12 formula units, Ti₁₁BaO₂₃", "note": "From some starts the learned potential relaxed the rutile cell into another structure, which it put about 94 meV per formula unit lower, so that cell is probably only metastable. The rutile cell is partly rebuilt, since its framework has 6 bonds that the ideal phase lacks. From some starts the learned potential relaxed the α-PbO₂-type cell into another structure, which it put about 20 meV per formula unit lower, so that cell is probably only metastable. The α-PbO₂-type cell is partly rebuilt, since its framework has 8 bonds that the ideal phase lacks.", "r²SCAN+rVV10": -96.8, "PBEsol": -94.0, "LDA": -101.8, "HSE06": -88.8}, {"member": "n = 1 in 8 formula units, Ti₇BaO₁₅", "note": "From some starts the learned potential relaxed the rutile cell into another structure, which it put about 136 meV per formula unit lower, so that cell is probably only metastable. The rutile cell is partly rebuilt, since its framework has 3 bonds that the ideal phase lacks. The α-PbO₂-type cell is partly rebuilt, since its framework has 7 bonds that the ideal phase lacks. The α-PbO₂-type cell is at the edge of what counts as that phase, since in r²SCAN+rVV10, PBEsol and the LDA its bonds or its shape have changed by more than the search itself allowed.", "r²SCAN+rVV10": -183.3, "PBEsol": -112.5, "LDA": -162.9, "HSE06": -86.2}, {"member": "n = 2 in 8 formula units, Ti₆Ba₂O₁₄", "note": "It has no value, as its own record explains."}], "agreement": {"margin": 1.5, "all methods": {"on_each_member's_sign": {"agree": 4, "disagree": 0}, "on_each_pair's_order": {"agree": 5, "disagree": 1}}, "PBEsol against r²SCAN+rVV10": {"on_each_member's_sign": {"agree": 4, "disagree": 0}, "on_each_pair's_order": {"agree": 6, "disagree": 0}, "mean_difference": 22.2, "mean_absolute_difference_as_percent_of_the_mean_size": 25.0, "mean_absolute_difference_in_changes_between_members_as_percent_of_their_mean_size": 40.7}, "LDA against r²SCAN+rVV10": {"on_each_member's_sign": {"agree": 4, "disagree": 0}, "on_each_pair's_order": {"agree": 6, "disagree": 0}, "mean_difference": 3.7, "mean_absolute_difference_as_percent_of_the_mean_size": 8.0, "mean_absolute_difference_in_changes_between_members_as_percent_of_their_mean_size": 15.3}, "HSE06 against r²SCAN+rVV10": {"on_each_member's_sign": {"agree": 4, "disagree": 0}, "on_each_pair's_order": {"agree": 5, "disagree": 1}, "mean_difference": 34.8, "mean_absolute_difference_as_percent_of_the_mean_size": 39.1, "mean_absolute_difference_in_changes_between_members_as_percent_of_their_mean_size": 52.9}}}]}